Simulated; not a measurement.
{"formula": "TiV2Cr", "space_group": "P4/mmm", "property": "electric field gradients and quadrupole couplings", "method": {"name": "r²SCAN", "program": "dft", "known_error": "In our tests on 74 crystals, none a known magnet or with a U, 83 quadrupole couplings lay typically 10% from the measured ones, but small ones can be far off, and in four salts with nearly degenerate d orbitals Fe's Mössbauer splittings were mostly 1.6 to 3 times too large."}, "notes": ["The gradients are for atoms at rest. Vzz is the tensor's principal value of largest size. A coupling is the size of eQVzz/h, for the isotope's tabulated quadrupole moment Q (Stone, IAEA, INDC(NDS)-0833, 2021).", "The gradients are those of the magnetic state, whose order, uneven filling of the orbitals or slight distortion can give a site a gradient or an asymmetry that the structure's symmetry forbids. Where it makes a site's atoms differ, the largest is given. An NQR line leaves out the hyperfine field of that order, which would split it.", "The remaining notes are on the crystal's structure and ground state.", "r²SCAN puts the magnetic metals Cr, Fe and Co too low in energy beside many of their compounds, so one that has been made can seem unstable, most of all where that element is among its competing phases.", "r²SCAN can give a metal moments that are too large, or that the real one lacks, and can choose the wrong order."], "caution": "Some of these results are doubtful; see the notes after them.", "values": {"sites": {"Ti": {"Vzz_1e21_V_per_m2": -0.12, "asymmetry": 0.0, "isotope": "49Ti", "quadrupole_coupling_size_MHz": 0.714, "highest_NQR_line_MHz": 0.153}, "V": {"Vzz_1e21_V_per_m2": 0.61, "asymmetry": 0.0, "Vzz_axis": "along c (towards a neighbouring V)", "isotope": "51V", "quadrupole_coupling_size_MHz": 0.772, "highest_NQR_line_MHz": 0.165}, "Cr": {"Vzz_1e21_V_per_m2": -0.42, "asymmetry": 0.0, "isotope": "53Cr", "quadrupole_coupling_size_MHz": 1.51, "highest_NQR_line_MHz": 0.757}}}, "structure": {"cell": {"a": 3.021, "c": 6.238}, "sites": [["Ti", "1a", 0, 0, 0], ["V", "2h", 0.5, 0.5, 0.2733], ["Cr", "1b", 0, 0, 0.5]], "relaxed_in": "r²SCAN", "starting_structure": "a calculated one from the Alexandria database"}, "ground_state": {"method": "r²SCAN", "program": "dft", "energy_above_hull_meV_per_atom": 82, "magnetic_order": "ferrimagnetic"}, "notes_on_the_results": {"notes": ["By Löwdin's projections, V's d orbitals hold 3.95 electrons, and dxy + dx²−y² − (dxz + dyz)/2 − dz² is +0.01, with z along the axis of Vzz. These counts move charge from anions to cations, so they compare only between sites with like neighbours, and to about 0.03 electron. A positive imbalance makes Vzz more positive, but uneven p orbitals, which aren't counted, often outweigh it.", "At Ti and Cr, a coarser mesh of k-points may change the gradient by up to a quarter, or by 0.04 × 10²¹ V/m² where it is small."]}, "run_times": {"this_property": ["r²SCAN single point with electric field gradients, 2 runs (4 atoms, spin-polarised): 53 s (6,498 k-points) and 93 s (17,496 k-points) on 16 vCPUs (Intel Xeon).", "r²SCAN single point (4 atoms, 3,584 k-points, spin-polarised): 2.2 min on 4 vCPUs (Intel Xeon).", "Together these used 48 vCPU-minutes."]}}